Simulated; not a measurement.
{"formula": "NaZn2AlTe4", "space_group": "I-42m", "property": "spin–orbit splittings at the band edges", "method": {"name": "r²SCAN with spin–orbit coupling", "program": "dft", "known_error": "In our tests on 11 semiconductors with no atom heavier than tellurium, r²SCAN's split-off energies were typically 5% under the measured ones (in Carrier and Wei, arXiv:cond-mat/0403409), while its gaps are usually too narrow, and its spin splittings have had only one test against measurement (Sakano et al., arXiv:1205.3005)."}, "notes": ["The bands, and so the gap, were made self-consistent with spin–orbit coupling, with no atom moved.", "The remaining notes are on the crystal's structure and ground state.", "The gap in r²SCAN+rVV10 is typically 20 to 30% too narrow, by our tests.", "With spin–orbit coupling a gap in r²SCAN+rVV10 is usually too narrow, so it needn't be nearer the real one than the gap without."], "structure": {"cell": {"a": 6.404, "c": 12.001}, "sites": [["Na", "2a", 0, 0, 0], ["Zn", "4d", 0, 0.5, 0.25], ["Al", "2b", 0, 0, 0.5], ["Te", "8i", 0.2295, 0.2295, 0.3675]], "relaxed_in": "r²SCAN+rVV10", "starting_structure": "a calculated one from the Alexandria database"}, "values": {"r²SCAN_gap_without_the_coupling_eV": 1.77, "r²SCAN_gap_with_the_coupling_eV": 1.53, "valence_top_at": "Γ", "conduction_bottom_at": "Γ", "valence_split_off_energy_eV": 0.82, "valence_spin_splitting_meV": 0, "valence_spin_splitting_coefficient_α_eV_Å": 0.14, "conduction_spin_splitting_meV": 0, "conduction_spin_splitting_coefficient_α_eV_Å": 0.07}, "ground_state": {"method": "r²SCAN+rVV10", "program": "dft", "energy_above_hull_meV_per_atom": 59, "magnetic_order": "none"}, "notes_on_the_results": {"notes": ["Without the coupling, the valence edge at Γ has three levels within 92 meV. With it, the second pair of levels there lies 66 meV lower than the first, and the third 859 meV lower. That fits one threefold level which the crystal field has split, with a split-off energy of 823 meV, though the levels' orbitals weren't examined.", "Without the coupling, the conduction edge isn't a threefold level that lies clear of the other bands, so it gets no split-off energy.", "Spins at the valence edge: the band's two branches lie within 1 meV of each other. Near Γ they part by 2αk, with a linear coefficient α of 0.14 eV Å across [0 0 1] and next to nothing along it. The spins turn the opposite way to k as k goes round the point, in Dresselhaus's pattern. Their component along any one axis makes up at most 50% of their squared length, with each direction of k weighted by its splitting squared. Rashba's pattern makes up 0% of the spins' squared length, with the same weights.", "Spins at the conduction edge: the band's two branches lie within 1 meV of each other. Near Γ they part by 2αk, with a linear coefficient α of 0.07 eV Å across [0 0 1] and next to nothing along it. The spins turn the opposite way to k as k goes round the point, in Dresselhaus's pattern. Their component along any one axis makes up at most 50% of their squared length, with each direction of k weighted by its splitting squared. Rashba's pattern makes up 0% of the spins' squared length, with the same weights."]}, "run_times": {"this_property": ["r²SCAN single point, 2 runs (8 atoms): 10 s (36 k-points) and 15 s (147 k-points) on 4 vCPUs (Intel Xeon).", "r²SCAN single point with band energies, 2 runs (8 atoms, 36 k-points): 11 s (bands at 3 k-points) and 20 s (bands at 39 k-points) on 4 vCPUs (Intel Xeon).", "r²SCAN+SOC single point with band energies (8 atoms, 36 k-points, with a search for the band edges over many further k-points): 32 s on 16 vCPUs (Intel Xeon).", "Together these used 12 vCPU-minutes."]}}